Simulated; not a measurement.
{"formula": "SrLaMnTiO6", "space_group": "Pc", "property": "relaxed structure and formation energy", "method": {"name": "r²SCAN+U (U = 1.7 eV on Mn and 1.4 eV on Ti)", "program": "dft", "known_error": "On oxides and halides with a U in our tests, it missed measured formation enthalpies by 0.03 eV per atom and volumes by 1% on average. Its competing phases and elements may have used any of our builds. Put on one zero, their energies agreed within 0.13 meV per atom in nine of ten, but about one magnetic run in fifty ended in another state."}, "notes": ["A learned potential took the relaxation's first steps, and DFT finished it. No distortion of lower symmetry was looked for, except any that an order of spins or orbitals brings, so the crystal may be unstable against one.", "The hull is built from a list of measured and predicted phases of these elements, in the same method. Most of those were relaxed by a learned potential and then loosely by DFT, which in a few left the potential's cell as it was.", "The energies of the metals with a U, and of O₂, F₂ and Cl₂, each have a shift that is fitted to measured formation enthalpies.", "A label such as O1 counts that element's sites, in the structure's order.", "The formation energy is relative to fcc Sr (ferromagnetic in r²SCAN, unlike the real metal; the moments lower that metal by about 8 meV per Sr atom), double hcp La, Mn's fitted energy, Ti's fitted energy and O₂'s fitted energy.", "The relaxed crystal is itself among the listed phases, one from the Materials Project.", "Its gap is called direct or indirect in the zone of the magnetic cell, which is twice as large as the crystal's primitive cell and folds its bands.", "In our tests on oxides, the gap in r²SCAN with a U missed measured ones by 0.5 eV on average, and was about as often too wide as too narrow.", "r²SCAN+U can choose the wrong magnetic order, or give one to a crystal that really has none."], "caution": "Some of these results are doubtful; see the notes after them.", "values": {"formation_energy_eV_per_atom": -3.205, "energy_above_hull_meV_per_atom": 29, "band_gap_eV": 0.67, "gap_is_direct": false, "least_direct_gap_eV": 1.19, "density_g_per_cm3": 5.86, "volume_Å3_per_atom": 12.05, "magnetic_order": "antiferromagnetic", "kind_of_order_is_decided_in_this_method": true, "net_moment_μB_per_formula_unit": 0.0, "dimensions_of_bonding": 3, "is_polar": true, "nearest_neighbours_Å": {"Mn–O": 1.89, "Ti–O": 1.94, "La–O": 2.46, "Sr–O": 2.51}, "neighbours": {"Sr": "12 O at 2.51 to 3.13 Å [distorted SrO₁₂ cuboctahedron]", "La": "9 O at 2.46 to 3.01 Å [3 more O at 3.17 to 3.19 Å]", "Mn": "6 O at 1.89 to 2.09 Å [MnO₆ octahedron, uneven bonds, angles 85 to 92°]", "Ti": "6 O at 1.94 to 2.00 Å [TiO₆ octahedron, angles 86 to 92°]", "O1 and O3": "1 Ti at 1.94 to 1.97 Å, 1 Mn at 2.06 to 2.09 Å (Ti–O–Mn 165°), 2 Sr (1 at 2.55 and 1 at 3.03 to 3.07 Å) and 2 La at 2.58 to 2.83 Å", "O2, O4 and O6": "1 Ti at 1.94 to 2.00 Å, 1 Mn at 1.90 to 2.09 Å (Ti–O–Mn 158 to 160°), 1 La at 2.46 to 2.48 Å and 2 Sr at 2.69 to 2.96 Å", "O5": "1 Mn at 1.89 Å, 1 Ti at 1.97 Å (Mn–O–Ti 160°), 1 Sr at 2.51 Å and 2 La at 2.65 and 3.01 Å"}, "shortest_distances_of_other_pairs_Å": {"La–Ti": 3.29, "La–Mn": 3.3, "Sr–Ti": 3.31, "Sr–Mn": 3.32, "Mn–Ti": 3.8, "Sr–La": 3.81}, "lowest_mixture_of_other_formulas": [{"formula": "SrTiO3", "space_group": "I4/mcm", "share_of_atoms": 0.5, "formation_energy_eV_per_atom": -3.459, "structure_is_from": "the Materials Project"}, {"formula": "LaMnO3", "space_group": "Pnma", "share_of_atoms": 0.5, "formation_energy_eV_per_atom": -3.01, "structure_is_from": "the Materials Project"}], "energy_above_that_mixture_meV_per_atom": 29}, "structure": {"cell": {"a": 5.631, "b": 5.613, "c": 9.433, "beta": 126.07}, "sites": [["Sr", "2a", 0, 0.2352, 0], ["La", "2a", 0.4915, 0.273, 0.4995], ["Mn", "2a", 0.7462, 0.248, 0.2494], ["Ti", "2a", 0.2487, 0.2473, 0.7504], ["O", "2a", 0.0248, 0.4769, 0.7806], ["O", "2a", 0.0687, 0.0195, 0.2842], ["O", "2a", 0.4455, 0.5083, 0.7178], ["O", "2a", 0.4816, 0.033, 0.7139], ["O", "2a", 0.5598, 0.2599, 0.0049], ["O", "2a", 0.9247, 0.2425, 0.4939]], "relaxed_in": "r²SCAN+U (U = 1.7 eV on Mn and 1.4 eV on Ti)", "before_relaxation": {"source": "a calculated one from the Materials Project", "space_group": "Pc", "cell": {"a": 5.686, "b": 5.647, "c": 9.509, "beta": 126.03}, "sites": [["Sr", "2a", 0, 0.2428, 0], ["La", "2a", 0.4866, 0.2631, 0.4993], ["Mn", "2a", 0.745, 0.2491, 0.2492], ["Ti", "2a", 0.2483, 0.2481, 0.7511], ["O", "2a", 0.0425, 0.4902, 0.7857], ["O", "2a", 0.0613, 0.0084, 0.2876], ["O", "2a", 0.4506, 0.4956, 0.7116], ["O", "2a", 0.4656, 0.0228, 0.7097], ["O", "2a", 0.5639, 0.257, 0.0035], ["O", "2a", 0.9148, 0.246, 0.4946]]}}, "notes_on_the_results": {"notes": ["Through its 12 O, Sr shares faces with 5 La, 4 Mn and 4 Ti, an edge with 1 La, and corners with 12 Sr. Through its 9 O, La shares faces with 5 Sr, 1 Mn and 1 Ti, edges with 1 Sr, 3 Mn and 3 Ti, and corners with 6 La. Through its 6 O, Mn shares faces with 4 Sr and 1 La, edges with 3 La, and corners with 6 Ti. Through its 6 O, Ti shares faces with 4 Sr and 1 La, edges with 3 La, and corners with 6 Mn.", "Another structure of this formula, one from the Materials Project in space group P2/c, lies 19 meV per atom below the crystal. That structure has a formation energy of −3.225 eV per atom and 12.0 Å³ per atom, and is listed with 40 atoms in its primitive cell. On its own mesh of k-points, that structure's gap is zero in r²SCAN+U (a full calculation may find another magnetic order, and a gap that differs by about 1 eV).", "Occupations of the d shells' natural orbitals, out of 1 for each spin, with U = 1.7 eV on Mn and 1.4 eV on Ti: Mn, majority 0.99 × 3, 0.98, 0.43 and minority 0.24, 0.16, 0.09 × 2, 0.06; Ti, 0.31, 0.28, 0.18 × 2, 0.17 in both spins.", "The electrons with a U may settle in several states, and this is the lowest that a search found in this cell."]}, "run_times": {"relaxation_and_ground_state": ["The learned potential PET-OMat, first guess at the structure, which DFT may not use (20 atoms): 8 s on 4 vCPUs (AMD EPYC).", "r²SCAN+U single point, 4 runs (spin-polarised): from 36 s to 52 s (both of those: 40 atoms, 12 k-points, light settings) on 4 vCPUs (Intel Xeon), summing to 3.0 min.", "r²SCAN+U single point, 20 runs (spin-polarised): from 11 s (20 atoms, 72 k-points, light settings) to 2.2 min (40 atoms, 75 k-points) on 16 vCPUs (Intel Xeon), summing to 14 min.", "r²SCAN+U search for the lowest filling of the orbitals, 2 runs (spin-polarised, light settings): 35 s (20 atoms, 12 k-points) and 83 s (40 atoms, 9 k-points) on 4 vCPUs (Intel Xeon).", "r²SCAN+U relaxation (20 atoms, 72 k-points, spin-polarised, 7 steps): 48 s on 16 vCPUs (Intel Xeon).", "r²SCAN+U single point with band energies, 3 runs (40 atoms, 75 k-points, spin-polarised): from 2.0 min (bands at 15 k-points) to 6.6 min (bands at 107 k-points) on 16 vCPUs (Intel Xeon), summing to 12 min.", "Together these used 7.6 vCPU-hours."]}}